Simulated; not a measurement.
{"formula": "Ti2Mn3Sb2", "space_group": "R3m", "property": "Bader charges", "method": {"name": "r²SCAN, with Bader's analysis of the density", "program": "our DFT code", "known_error": "In our tests on over 100 crystals, our DFT code's and VASP's mean charges of an element differed by 0.01 e in the median, and by about 0.3 e at most, in perchlorates, where our DFT code's match a calculation with all the electrons."}, "notes": ["Sites are numbered by element in the order of the structure's list, and are given only where an element's atoms differ by 0.05 e or more.", "A Bader charge is not an oxidation state: in a salt it's usually smaller, and in an alloy it also counts how the atoms share the space.", "Our own script averages the atoms' charges, and gives any maximum of the density on a bond between two like atoms of a non-metal or metalloid to those atoms.", "Electrons between the atoms, as in an electride, count as an atom's unless the density has a maximum there.", "The values leave out spin–orbit coupling.", "The remaining notes are on the crystal's structure and ground state.", "r²SCAN can give a metal moments that are too large, or that the real one lacks, and can choose the wrong order.", "r²SCAN's large moments on Mn made several metals' volumes over 5% too large in our tests."], "values": {"mean_charges_e": {"Ti": 0.99, "Mn": -0.01, "Sb": -0.97}, "charges_of_unlike_sites_e": {"Ti1": 1.04, "Ti2": 0.95, "Mn1": -0.1, "Mn2": -0.11, "Mn3": 0.17, "Sb1": -0.91, "Sb2": -1.03}, "mean_basin_volumes_Å3": {"Ti": 12.7, "Mn": 14.5, "Sb": 27.2}}, "structure": {"cell": {"a": 4.455, "c": 21.492}, "sites": [["Ti", "3a", 0, 0, 0], ["Ti", "3a", 0, 0, 0.4951], ["Mn", "3a", 0, 0, 0.1266], ["Mn", "3a", 0, 0, 0.6197], ["Mn", "3a", 0, 0, 0.8741], ["Sb", "3a", 0, 0, 0.2552], ["Sb", "3a", 0, 0, 0.7448]], "relaxed_in": "r²SCAN", "starting_structure": "a calculated one from the Open Quantum Materials Database"}, "ground_state": {"method": "r²SCAN", "program": "our DFT code", "energy_above_hull_meV_per_atom": 90, "magnetic_order": "ferrimagnetic"}, "run_times": {"this_property": ["Our DFT code, r²SCAN single point with Bader charges (7 atoms, 864 k-points, spin-polarised): 3.9 min on 4 vCPUs (Intel Xeon)."]}}